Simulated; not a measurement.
{"formula": "Tl(IO3)3", "space_group": "R-3", "property": "orbital make-up of the electronic states", "method": {"name": "r²SCAN+rVV10, with Löwdin's projections of the states", "program": "our DFT code", "known_error": "In our tests on 61 crystals, our DFT code and VASP agreed within 0.05 eV on a centre and 1 point on a share nine times in ten, but another choice of orbitals often changes a share by 10 to 60% of itself, and typically moves a centre by 0.1 eV, or by 0.3 for an early metal's d and 0.7 for a metal's p."}, "notes": ["Our DFT code projects the states on free atoms' orbitals, made orthogonal by Löwdin's method, and our own script averages over energy, so counts and shares are approximate.", "A shell's centre is the mean energy of the middle 80% of its filled states, over all its element's atoms, and its marks are the means around their 10% and 90% points. Its count includes its share of the bonds, so a formally empty shell has one too.", "What a shell has below the lowest energy that is counted, as in the 2s bands of N, O and F, is left out, so its count can be short.", "Energies are from the valence-band top, and states are counted down to −12 eV, or −17 for Tl 6s. A shell may have gaps between its marks, so its centre is a mean and needn't be a level. Weight in a distant band can pull a mark far out, and the centre too.", "The shares of the highest filled and the lowest empty state are means over any states that are degenerate with them. Those within 0.3 eV can differ, since a flatter band nearby can outweigh that state.", "The rest of the states lies in shells that aren't named, such as most elements' outer s, or in no orbital, as between the atoms.", "These states are calculated without spin–orbit coupling, which would split I 5p and Tl 6p.", "The remaining notes are on the crystal's structure and ground state.", "The gap in r²SCAN+rVV10 is typically 20 to 30% too narrow, by our tests."], "values": {"filled_shells": {"Tl 6s": {"electrons_per_atom": 0.7, "centre_eV": -5.48, "lower_mark_eV": -8.5, "upper_mark_eV": -2.5}, "Tl 6p": {"electrons_per_atom": 0.8, "centre_eV": -3.6, "lower_mark_eV": -7.4, "upper_mark_eV": -1.2}, "I 5p": {"electrons_per_atom": 2.2, "centre_eV": -4.8, "lower_mark_eV": -7.2, "upper_mark_eV": -2.0}, "O 2p": {"electrons_per_atom": 4.9, "centre_eV": -2.13, "lower_mark_eV": -5.9, "upper_mark_eV": -0.4}}, "shares_within_0.3_eV_of_the_valence_band_top_percent": {"O 2p": 86, "I 5p": 5, "the rest": 9}, "shares_within_0.3_eV_of_the_conduction_band_bottom_percent": {"Tl 6s": 33, "I 5p": 28, "O 2p": 25, "the rest": 14}, "shares_of_the_highest_filled_state_percent": {"O 2p": 84, "I 5p": 5, "the rest": 11}, "shares_of_the_lowest_empty_state_percent": {"Tl 6s": 31, "I 5p": 31, "O 2p": 24, "the rest": 14}}, "structure": {"cell": {"a": 9.829, "c": 14.155}, "sites": [["Tl", "6c", 0, 0, 0.1751], ["I", "18f", 0.0033, 0.2958, 0.5837], ["O", "18f", 0.0379, 0.1914, 0.2779], ["O", "18f", 0.0357, 0.7546, 0.5407], ["O", "18f", 0.0522, 0.2101, 0.9113]], "relaxed_in": "r²SCAN+rVV10", "starting_structure": "a calculated one from the Materials Project"}, "ground_state": {"method": "r²SCAN+rVV10", "program": "our DFT code", "energy_above_hull_meV_per_atom": 0, "magnetic_order": "none"}, "run_times": {"this_property": ["Our DFT code, r²SCAN+rVV10 single point with density of states (26 atoms, 4×4×4 k-mesh, 8×8×8 k-mesh for the density of states): 46 s on 16 vCPUs (AMD EPYC)."]}}